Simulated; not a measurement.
{"title": "V dissolved in ScAl", "series": ["Guests in ScAl, on the Al site", "Guests in ScAl, on the Sc site", "V in intermetallic compounds, on a host atom's site"], "method": "Plane-wave PAW DFT in our DFT code, in a neutral periodic cell of the ideal crystal, of fixed size, at 0 K, with no zero-point energy or spin–orbit coupling. The learned potential PET-OMat-S 1.0 proposed starting structures, and gives none of the values. r²SCAN relaxed them with quicker settings: a 2×2×2 k-mesh, a smearing of 0.2 eV, coarser grids, larger cores for a host's late metals, and plane waves that fade out around 390 eV. r²SCAN's energies are single points at those structures, on a 5×5×5 mesh (interpolated from a coarser one) with that cutoff at 390 eV and a search for lower electronic and magnetic states, and are extrapolated from a smearing of 0.1 eV to none. PBEsol, RPBE and optB86b-vdW gave single points on the coarse mesh, with spin only where r²SCAN has moments and with those structures stretched to each one's own lattice, and take r²SCAN's correction for the mesh.", "definitions": "A solution energy is that of putting one guest atom in the crystal, and is positive where that costs energy. The guest comes from body-centred cubic V. A removed host atom goes to a reservoir at either of two limits. Each is where the host meets that pure element (hexagonal close-packed Sc; face-centred cubic Al) or, if that comes first, where the other element's vacancies cost nothing. Each method has its own limits, which are named as in r²SCAN. These are outer bounds, which ignore antisites, the host's other compounds and any that the guest would form. A relaxation volume is by how much the defect would swell a free crystal, from the cell's pressure. The strain energy is roughly what that swelling would take off the solution energy, and hasn't been taken off. A route's highest saddle includes the making of any vacancy, and so is its activation energy in equilibrium, along its easiest direction. Routes and sites that aren't listed aren't compared, and may be lower.", "known_errors": "These solution energies haven't been checked against measurements. In compounds, activation energies were on average 51% off the measured ones, and 9 of 10 were too high. That misses our mark for the values. In tests, a final mesh 1.6 times as dense moved 9 solution energies by 0.03 eV on average (0.9% of their size, and 0.06 eV at most). Cells of twice the size moved 15 solution energies by 0.05 eV on average (1.4% of their size, and 0.19 eV at most). VASP in our DFT code's place moved 9 solution energies by 0.01 eV on average (0.3% of their size, and 0.03 eV at most).", "doubts": ["Some of these results are doubtful; see the notes after them."], "host": {"name": "ScAl", "structure": "CsCl type", "space_group": "Pm-3m (221)", "r²SCAN lattice constants, Å": [3.371, 3.371, 3.371], "r²SCAN bulk modulus, GPa": 81, "supercell": "108 sites, at least 14.3 Å from their images", "formation energy, eV per atom": {"r²SCAN": -0.49, "PBEsol": -0.47, "RPBE": -0.43, "optB86b-vdW": -0.48}, "r²SCAN mean Bader charges, e": {"Sc": 1.28, "Al": -1.28}, "r²SCAN chemical potentials, in eV from the pure elements'": {"Sc-rich": {"Sc": 0.0, "Al": -0.98}, "Al-rich": {"Sc": -0.98, "Al": 0.0}}}, "sites": {"on the Sc site": {"solution energy, eV": {"against pure Sc": {"r²SCAN": 1.2, "PBEsol": 1.54, "RPBE": 1.29, "optB86b-vdW": 1.53}, "Sc-rich": {"r²SCAN": 1.2, "PBEsol": 1.54, "RPBE": 1.29, "optB86b-vdW": 1.53}, "Al-rich": {"r²SCAN": 0.21, "PBEsol": 0.61, "RPBE": 0.42, "optB86b-vdW": 0.58}}, "agreement": "r²SCAN, PBEsol, RPBE and optB86b-vdW put its value against pure Sc from 1.20 to 1.54 eV, a spread of 28% of r²SCAN's value.", "in r²SCAN": {"guest's nearest atoms' distances, Å": {"Al": [2.75, 2.75, 2.75, 2.75, 2.75, 2.75, 2.75, 2.75], "Sc": [3.39, 3.39, 3.4, 3.4, 3.41, 3.41]}, "guest's Bader charge, e": 0.16, "guest's Bader volume, Å³": 16.0, "guest's moment, μB": 2.49, "relaxation volume, Å³": -6.2, "those distances in the perfect crystal, Å": {"Al": [2.92, 2.92, 2.92, 2.92, 2.92, 2.92, 2.92, 2.92], "Sc": [3.37, 3.37, 3.37, 3.37, 3.37, 3.37]}, "guest's distance from the site, Å": 0.01, "largest move of a host atom, Å": 0.17, "strain energy of the fixed cell, eV": 0.0, "atoms around the guest (x y z from it, Å)": "Al -1.59 -1.59 1.59; Al 1.60 -1.59 1.58; Al -1.59 -1.58 -1.60; Al -1.59 1.60 1.58; Al 1.59 1.60 1.58; Al 1.59 -1.58 -1.59; Al -1.58 1.60 -1.59; Al 1.59 1.59 -1.59; Sc 0.00 0.01 3.39; Sc 0.00 -3.39 -0.01; Sc -3.40 0.01 -0.01; Sc 0.00 0.01 -3.40; Sc 3.41 0.01 -0.01; Sc 0.00 3.41 -0.01"}}, "on the Al site": {"solution energy, eV": {"against pure Al": {"r²SCAN": 0.33, "PBEsol": 0.9, "RPBE": 0.59, "optB86b-vdW": 0.83}, "Sc-rich": {"r²SCAN": -0.65, "PBEsol": -0.03, "RPBE": -0.27, "optB86b-vdW": -0.12}, "Al-rich": {"r²SCAN": 0.33, "PBEsol": 0.9, "RPBE": 0.59, "optB86b-vdW": 0.83}}, "agreement": "r²SCAN, PBEsol, RPBE and optB86b-vdW put its value against pure Al from 0.33 to 0.90 eV, a spread of 173% of r²SCAN's value.", "in r²SCAN": {"guest's nearest atoms' distances, Å": {"Sc": [2.92, 2.92, 2.92, 2.92, 2.92, 2.92, 2.92, 2.92], "Al": [3.3, 3.3, 3.3, 3.3, 3.3, 3.3]}, "guest's Bader charge, e": -0.46, "guest's Bader volume, Å³": 20.9, "guest's moment, μB": 2.38, "relaxation volume, Å³": 0.8, "those distances in the perfect crystal, Å": {"Sc": [2.92, 2.92, 2.92, 2.92, 2.92, 2.92, 2.92, 2.92], "Al": [3.37, 3.37, 3.37, 3.37, 3.37, 3.37]}, "guest's distance from the site, Å": 0.0, "largest move of a host atom, Å": 0.07, "strain energy of the fixed cell, eV": 0.0, "atoms around the guest (x y z from it, Å)": "Sc 1.69 -1.69 1.69; Sc -1.69 -1.69 1.69; Sc -1.69 -1.69 -1.69; Sc -1.69 1.69 1.69; Sc 1.69 -1.69 -1.69; Sc 1.69 1.69 1.69; Sc 1.69 1.69 -1.69; Sc -1.69 1.69 -1.69; Al 0.00 -3.30 0.00; Al -3.30 0.00 0.00; Al 0.00 0.00 3.30; Al 3.30 0.00 0.00; Al 0.00 3.30 0.00; Al 0.00 0.00 -3.30"}}}, "compared": {"Sc-rich": {"lowest of these sites": {"r²SCAN": "Al site", "PBEsol": "Al site", "RPBE": "Al site", "optB86b-vdW": "Al site"}, "each route's highest saddle over the guest on its lowest site, eV": {"by Sc vacancies": {"r²SCAN": 4.48, "PBEsol": 4.25, "RPBE": 3.76, "optB86b-vdW": 4.12}, "by Al vacancies": {"PBEsol": 3.39, "RPBE": 2.98, "optB86b-vdW": 3.19}}, "lowest of these routes": {"r²SCAN": "by Al vacancies", "PBEsol": "by Al vacancies", "RPBE": "by Al vacancies", "optB86b-vdW": "by Al vacancies"}}, "Al-rich": {"lowest of these sites": {"r²SCAN": "Sc site", "PBEsol": "Sc site", "RPBE": "Sc site", "optB86b-vdW": "Sc site"}, "each route's highest saddle over the guest on its lowest site, eV": {"by Sc vacancies": {"r²SCAN": 1.64, "PBEsol": 1.75, "RPBE": 1.34, "optB86b-vdW": 1.52}, "by Al vacancies": {"PBEsol": 4.62, "RPBE": 4.02, "optB86b-vdW": 4.4}}, "lowest of these routes": {"r²SCAN": "by Sc vacancies", "PBEsol": "by Sc vacancies", "RPBE": "by Sc vacancies", "optB86b-vdW": "by Sc vacancies"}}}, "notes_on_the_results": {"doubts": ["The route by Sc vacancies has doubts, which its own record lists.", "The route by Al vacancies has doubts, which its own record lists."]}, "run_times": ["r²SCAN relaxation of the perfect supercell, in our DFT code (108 atoms): 83 s on 16 vCPUs (AMD EPYC).", "r²SCAN single points at the full cutoff, on the fine mesh with a search for lower electronic states, and on the coarse mesh, in our DFT code, 3 runs (108 atoms): 25 to 26 s each on one H100.", "single points in PBEsol, RPBE, optB86b-vdW, in our DFT code, 3 runs (108 atoms): 13 to 33 s each on one H100.", "relaxations of a reference crystal or molecule in each functional, in our DFT code, 8 runs (1 to 2 atoms): 5 to 22 s each on 8 vCPUs (AMD EPYC, Intel Xeon).", "a search for single sites' forms with the learned potential PET-OMat-S 1.0, which only proposes structures, 2 runs (108 atoms): 38 to 39 s each on 4 vCPUs (Intel Xeon).", "r²SCAN relaxations of one site, in our DFT code, 2 runs (108 atoms): 368 to 387 s each on 8 vCPUs (AMD EPYC 9755)."]}